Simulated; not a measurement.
{"formula": "K2PbThTe4", "space_group": "P2/m", "property": "refractive index and optical absorption", "method": {"name": "r²SCAN+rVV10 by independent particles, moved to HSE06's gap, without excitons, local fields, phonons or spin–orbit coupling", "program": "dft", "known_error": "In our tests on 54 crystals with direct gaps over 1.2 eV, it missed the refractive index measured below the gap by 3% on average, while Abbe numbers were about a quarter too high, and absorption near the edge was often only half the measured."}, "notes": ["If p, d or f levels of Pb and Te form a band edge, spin–orbit coupling mixes them, which can brighten a weak or forbidden transition, though not one that parity forbids, and can shrink the spread between polarisations.", "The onsets share the error of HSE06's gap. In our tests on 150 semiconductors to which it gave 1 to 4 eV, HSE06 missed the measured gap by 0.3 eV on average, and was up to about 1 eV too narrow in ionic ones.", "Coordinates of k are in the reciprocal axes of the conventional cell.", "The remaining notes are on the crystal's structure and ground state.", "With spin–orbit coupling a gap in r²SCAN+rVV10 is usually too narrow, so it needn't be nearer the real one than the gap without."], "caution": "Some of these results are doubtful; see the notes after them.", "structure": {"cell": {"a": 8.063, "b": 4.633, "c": 8.455, "beta": 107.96}, "sites": [["K", "1a", 0, 0, 0], ["K", "1e", 0.5, 0.5, 0], ["Pb", "1f", 0, 0.5, 0.5], ["Th", "1g", 0.5, 0, 0.5], ["Te", "2m", 0.2523, 0, 0.7183], ["Te", "2n", 0.27, 0.5, 0.2835]], "relaxed_in": "r²SCAN+rVV10", "starting_structure": "a calculated one from the Alexandria database"}, "values": {"refractive_index_at_long_wavelengths": 2.71, "electronic_permittivity": 7.32, "refractive_index_at_589_nm": 3.13, "refractive_index_at_589_nm_by_polarisation": {"perpendicular to the ab plane": 2.77, "along b": 3.28, "along a": 3.31}, "birefringence_at_long_wavelengths": 0.3, "birefringence_at_589_nm": 0.539, "abbe_number": null, "onset_of_direct_absorption_at_1_per_μm_eV": 2.39, "onset_above_band_gap_eV": 0.63, "onset_of_direct_absorption_at_10_per_μm_eV": 2.78, "direct_absorption_at_589_nm_per_μm": 0.11, "efficiency_of_an_ideal_solar_cell_0.5_μm_thick_by_direct_absorption_percent": 11.9}, "ground_state": {"method": "r²SCAN+rVV10", "program": "dft", "energy_above_hull_meV_per_atom": 3, "magnetic_order": "none"}, "notes_on_the_results": {"notes": ["Every transition is moved up by 0.22 eV, which makes the least direct gap 1.97 eV, as in HSE06. The band gap in HSE06 is 1.76 eV, and without phonons nothing is absorbed between the two.", "The transition across r²SCAN+rVV10's least direct gap, at the zone-boundary point k = (0.5, 0, −0.5), is forbidden or nearly so: its Kane energy 2|p|²/m is under 0.01 eV. The first transition at that point whose mean Kane energy is 1 eV or more lies 0.80 eV higher.", "Direct absorption that is under 1 per μm, but can still matter in a thick piece, begins at the least direct gap of 1.97 eV.", "Some polarisation reaches 1 per μm at 2.21 eV, and at 2.73 eV all of them do, a spread of 0.51 eV. The first polarisation lies along b and the last along c, 90° apart.", "Up to 9 eV, the mean ε₂, smoothed by 0.1 eV, has peaks of 13 at 3.3 eV and 11 at 4.6 eV.", "Light of 589 nm lies above the direct gap, so the index there is the real part of a complex one, which we haven't tested and which can change fast with the wavelength. The mean index rises by 0.5264 from 656 to 486 nm, for an Abbe number of 4.1, which doesn't count, since the crystal absorbs at or near those wavelengths.", "Sunlight (AM1.5G) offers 20.8 mA/cm² above the band gap of 1.76 eV, of which a film 500 nm thick on a mirror, with no reflection at its front, absorbs 9.0 by direct transitions. With only the radiative loss of a perfect absorber with that gap, a film's efficiency would be 11.9%.", "Spin–orbit coupling, which is left out, narrows the least direct gap by 0.15 eV, and may move the onsets by as much.", "The remaining notes are on the crystal's structure and ground state.", "Spin–orbit coupling narrows the gap in r²SCAN+rVV10 little, if at all. In our tests on such compounds of Pb, Bi or Po, that gap was typically 20 to 30% narrower than HSE06's, which may itself be too wide."]}, "run_times": {"this_property": ["HSE06 single point with band energies (8 atoms, 45 k-points, bands at 7 k-points): 31 s on 16 vCPUs (Intel Xeon).", "r²SCAN+rVV10 single point with independent-particle optics (8 atoms, 54 k-points, 117 bands, k·p interpolation between the k-points): 44 s on 4 vCPUs (AMD EPYC).", "r²SCAN+rVV10 single point with independent-particle optics (8 atoms, 54 k-points, 1 k-point for the optics, 30 empty bands): 22 s on 4 vCPUs (AMD EPYC).", "Together these used 13 vCPU-minutes."]}}